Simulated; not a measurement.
{"formula": "C9H10NO12Pr", "space_group": "P-1", "property": "refractive index and optical absorption", "method": {"name": "r²SCAN+rVV10 by independent particles, moved to HSE06's gap, without excitons, local fields, phonons or spin–orbit coupling", "program": "our DFT code", "known_error": "We have no test with 4f electrons held in the core, and in our tests on 54 other crystals with direct gaps over 1.2 eV, it missed the refractive index measured below the gap by 3% on average."}, "notes": ["Local fields would lower the index and the absorption most for light polarised perpendicular to its layers. In our tests on four layered semiconductors, that index less the one within the layers was 0.2 to 0.6 too high, so a large birefringence may be half the real one, and a small one many times too small or of the wrong sign. The 4f electrons of Pr are held in the core, so every transition from or to them is missing, and the real crystal can absorb light below these onsets.", "Coordinates of k are in the reciprocal axes of the conventional cell.", "The remaining notes are on the crystal's structure and ground state.", "Pr is calculated as trivalent, with its 4f electrons held in the core, so their moment and levels are left out. Its PAW file is pslibrary's, regenerated with an added f projector that was set by agreement with VASP.", "Pr's filled 4f level can really lie above the anions' bands, and narrow the gap greatly.", "The gap in r²SCAN+rVV10 is usually too narrow, unless a real 4f level lies inside it."], "values": {"refractive_index_at_long_wavelengths": 1.73, "electronic_permittivity": 2.99, "refractive_index_at_589_nm": 1.76, "refractive_index_at_589_nm_by_polarisation": {"nearly perpendicular to the bc plane": 1.62, "at 27° from b": 1.81, "at 35° from c": 1.86}, "birefringence_at_long_wavelengths": 0.212, "birefringence_at_589_nm": 0.239, "abbe_number": 29, "onset_of_direct_absorption_at_1_per_μm_eV": 4.65, "onset_above_band_gap_eV": 0.17, "onset_of_direct_absorption_at_10_per_μm_eV": 4.74, "direct_absorption_at_589_nm_per_μm": 0, "efficiency_of_an_ideal_solar_cell_0.5_μm_thick_by_direct_absorption_percent": 0.0}, "structure": {"cell": {"a": 8.209, "b": 8.991, "c": 9.444, "alpha": 97.12, "beta": 115.68, "gamma": 94.09}, "sites": [["N", "2i", 0.2253, 0.0802, 0.4716], ["H", "2i", 0.0837, 0.7336, 0.0548], ["H", "2i", 0.0962, 0.3181, 0.9404], ["H", "2i", 0.1132, 0.5078, 0.6779], ["H", "2i", 0.2278, 0.5988, 0.8515], ["H", "2i", 0.3223, 0.7612, 0.7183], ["H", "2i", 0.3187, 0.0693, 0.0739], ["H", "2i", 0.3939, 0.7149, 0.0998], ["H", "2i", 0.4012, 0.4763, 0.1504], ["H", "2i", 0.4846, 0.4979, 0.331], ["H", "2i", 0.4573, 0.3441, 0.9421], ["Pr", "2i", 0.1714, 0.3028, 0.3052], ["C", "2i", 0.1705, 0.2518, 0.6577], ["C", "2i", 0.2157, 0.0996, 0.6094], ["C", "2i", 0.2241, 0.9931, 0.8512], ["C", "2i", 0.2508, 0.9861, 0.7035], ["C", "2i", 0.2724, 0.9529, 0.4208], ["C", "2i", 0.2878, 0.9488, 0.2679], ["C", "2i", 0.2972, 0.8523, 0.6499], ["C", "2i", 0.3097, 0.8338, 0.5066], ["C", "2i", 0.3532, 0.6836, 0.4515], ["O", "2i", 0.0422, 0.312, 0.0138], ["O", "2i", 0.0921, 0.9144, 0.8463], ["O", "2i", 0.1218, 0.6, 0.7498], ["O", "2i", 0.1739, 0.2784, 0.7915], ["O", "2i", 0.1385, 0.3426, 0.5593], ["O", "2i", 0.2226, 0.5791, 0.3929], ["O", "2i", 0.2847, 0.0739, 0.2176], ["O", "2i", 0.3052, 0.8261, 0.2027], ["O", "2i", 0.3498, 0.0758, 0.9797], ["O", "2i", 0.4193, 0.6279, 0.043], ["O", "2i", 0.4201, 0.4187, 0.2365], ["O", "2i", 0.4854, 0.33, 0.5247]], "relaxed_in": "r²SCAN+rVV10", "starting_structure": "a measured one from the Crystallography Open Database"}, "ground_state": {"method": "r²SCAN+rVV10", "program": "our DFT code", "energy_above_hull_meV_per_atom": 105, "magnetic_order_without_4f_moments": "none"}, "notes_on_the_results": {"notes": ["Every transition is moved up by 1.20 eV, which makes the least direct gap 4.59 eV, as in HSE06. The band gap in HSE06 is 4.48 eV, and without phonons nothing is absorbed between the two.", "The transition across r²SCAN+rVV10's least direct gap, at the zone-boundary point k = (0.5, 0, −0.5), is weak: its Kane energy 2|p|²/m is 0.02 eV, as a mean over polarisations. That is summed over the 2 transitions within about 0.03 eV of the lowest. The first transition at that point whose mean Kane energy is 1 eV or more lies 0.62 eV higher.", "Some polarisation reaches 1 per μm at 4.63 eV, and at 4.89 eV all of them do, a spread of 0.26 eV. The first polarisation lies at 27° from c and the last at 49° from a, 89° apart.", "Up to 12 eV, the mean ε₂, smoothed by 0.1 eV, has 7 peaks, of which the lowest in energy and the most prominent are 3.1 at 5.2 eV, 2.4 at 5.6 eV, 2.0 at 8.1 eV and 2.0 at 10.4 eV.", "The onsets share the error of HSE06's gap. In our tests on crystals other than halides to which it gave 4 to 6 eV, HSE06 missed 14 measured band gaps by 0.4 eV on average, nearly always too narrow, and 28 edges of absorption by as much, either way."]}, "run_times": {"this_property": ["Our DFT code, HSE06 single point with band energies (66 atoms, 12 k-points, bands at 6 k-points): 5.3 min on 32 vCPUs (AMD EPYC).", "Our DFT code, r²SCAN+rVV10 single point with independent-particle optics (66 atoms, 36 k-points, 298 bands, k·p interpolation between the k-points): 81 s on 16 vCPUs (AMD EPYC).", "Our DFT code, r²SCAN+rVV10 single point with independent-particle optics (66 atoms, 36 k-points, 1 k-point for the optics, 101 empty bands): 46 s on 16 vCPUs (AMD EPYC).", "Together these used 3.4 vCPU-hours."]}}